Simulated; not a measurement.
{"formula": "ScCo5Zn7", "space_group": "Imm2", "property": "relaxed structure and formation energy", "method": {"name": "r²SCAN", "program": "dft", "known_error": "On magnetic metals in our tests, it missed measured formation enthalpies by 0.08 eV per atom and volumes by 2% on average. Its competing phases and elements may have used any of our builds. Put on one zero, their energies agreed within 0.13 meV per atom in nine of ten, but about one magnetic run in fifty ended in another state."}, "notes": ["A learned potential took the relaxation's first steps, and DFT finished it. No distortion of lower symmetry was looked for, except any that an order of spins or orbitals brings, so the crystal may be unstable against one.", "The hull is built from a list of measured and predicted phases of these elements, in the same method. Most of those were relaxed by a learned potential and then loosely by DFT, which in a few left the potential's cell as it was.", "In our tests the cohesive energies of 22 transition metals missed by 0.4 eV per atom on average, and a compound carries its elements' errors in proportion.", "The states at the Fermi level are averaged over about 0.1 eV.", "A label such as Co1 counts that element's sites, in the structure's order.", "The formation energy is relative to hcp Sc (ferromagnetic in r²SCAN, unlike the real metal; the moments lower that metal by about 40 meV per Sc atom), ferromagnetic fcc Co (lower in r²SCAN than its usual form) and hcp Zn.", "Our list of phases has no other structure of this formula, so none was compared.", "r²SCAN puts the magnetic metals Cr, Fe and Co too low in energy beside many of their compounds, so one that has been made can seem unstable, most of all where that element is among its competing phases. In our tests, the formation energies of CoSb, Co₂P, Zr₂Co, HfCo₂, FeGe, FeSi and Cr₃Si lay about 0.1 to 0.2 eV per atom above measured ones, but those of Pt's alloys with Cr or Fe (CrPt₃, FePt, FePt₃ and Fe₃Pt) lay about as far below.", "r²SCAN can give a metal moments that are too large, or that the real one lacks, and can choose the wrong order."], "structure": {"cell": {"a": 4.844, "b": 8.446, "c": 8.509}, "sites": [["Sc", "2a", 0, 0, 0], ["Co", "2b", 0, 0.5, 0.2934], ["Co", "8e", 0.2464, 0.2431, 0.7812], ["Zn", "2a", 0, 0, 0.3448], ["Zn", "2a", 0, 0, 0.675], ["Zn", "2b", 0, 0.5, 0.7511], ["Zn", "4d", 0, 0.2926, 0.5279], ["Zn", "4d", 0, 0.3415, 0.0309]], "relaxed_in": "r²SCAN", "before_relaxation": {"source": "a calculated one from the Alexandria database", "space_group": "Imm2", "cell": {"a": 4.938, "b": 8.453, "c": 8.51}, "sites": [["Sc", "2a", 0, 0, 0], ["Co", "2b", 0, 0.5, 0.3039], ["Co", "8e", 0.2448, 0.2424, 0.7882], ["Zn", "2a", 0, 0, 0.3466], ["Zn", "2a", 0, 0, 0.678], ["Zn", "2b", 0, 0.5, 0.7594], ["Zn", "4d", 0, 0.293, 0.5341], ["Zn", "4d", 0, 0.3397, 0.0403]]}}, "values": {"formation_energy_eV_per_atom": -0.14, "energy_above_hull_meV_per_atom": 7, "cohesive_energy_eV_per_atom": 3.06, "band_gap_eV": 0.0, "states_at_fermi_level_per_eV_per_atom": 0.37, "unenhanced_sommerfeld_coefficient_mJ_per_K2_per_mol_of_atoms": 0.88, "density_g_per_cm3": 7.61, "volume_Å3_per_atom": 13.39, "magnetic_order": "ferromagnetic", "kind_of_order_is_decided_in_this_method": true, "net_moment_μB_per_formula_unit": 7.45, "dimensions_of_bonding": 3, "is_polar": true, "nearest_neighbours_Å": {"Co–Co": 2.39, "Co–Zn": 2.45, "Zn–Zn": 2.55, "Sc–Zn": 2.77}, "neighbours": {"Sc": "10 Zn at 2.77 to 3.23 Å and 6 Co (2 at 2.99 and 4 at 3.02 Å)", "Co1": "4 Co at 2.40 Å, 6 Zn (2 at 2.60, 2 at 2.62 and 2 at 2.65 Å) and 2 Sc at 2.99 Å [distorted icosahedron]", "Co2": "3 Co (1 at 2.39, 1 at 2.40 and 1 at 2.46 Å), 7 Zn at 2.45 to 2.58 Å and 1 Sc at 3.02 Å", "Zn1": "9 Zn at 2.55 to 3.19 Å, 4 Co at 2.55 Å and 1 Sc at 2.93 Å", "Zn2": "6 Co (4 at 2.54 and 2 at 2.62 Å), 1 Sc at 2.77 Å and 7 Zn (2 at 2.77, 1 at 2.81 and 4 at 3.03 Å)", "Zn3": "4 Co at 2.49 Å, 6 Zn (2 at 2.55, 2 at 2.58 and 2 at 2.73 Å) and 2 Sc at 3.23 Å", "Zn4": "5 Co (2 at 2.45, 2 at 2.50 and 1 at 2.65 Å), 5 Zn at 2.58 to 2.92 Å and 2 Sc at 3.00 Å", "Zn5": "5 Co (2 at 2.56, 2 at 2.58 and 1 at 2.60 Å), 8 Zn at 2.67 to 3.19 Å and 1 Sc at 2.90 Å"}, "lowest_mixture_of_other_formulas": [{"formula": "Sc3Zn17", "space_group": "Im-3", "share_of_atoms": 0.513, "formation_energy_eV_per_atom": -0.263, "structure_is_from": "the Materials Project"}, {"formula": "Co", "share_of_atoms": 0.316}, {"formula": "Co2Zn3", "space_group": "P4_132", "share_of_atoms": 0.171, "formation_energy_eV_per_atom": -0.069, "structure_is_from": "our own calculations"}], "energy_above_that_mixture_meV_per_atom": 7}, "notes_on_the_results": {"notes": ["The relaxed crystal is itself among the listed phases, one from Alexandria."]}, "run_times": {"relaxation_and_ground_state": ["The learned potential PET-OMat, first guess at the structure, which DFT may not use (13 atoms): 9 s on 4 vCPUs (AMD EPYC).", "r²SCAN single point, 2 runs (13 atoms): 18 s (48 k-points, spin-polarised) and 19 s (256 k-points, light settings) on 4 vCPUs (Intel Xeon).", "r²SCAN single point, 16 runs (spin-polarised): from 12 s (13 atoms, 256 k-points, light settings) to 2.6 min (52 atoms, 150 k-points) on 16 vCPUs (AMD EPYC), summing to 13 min.", "r²SCAN relaxation, 5 runs (spin-polarised): from 26 s (13 atoms, 256 k-points, 5 steps) to 2.1 min (52 atoms, 64 k-points, 5 steps) on 16 vCPUs (AMD EPYC), summing to 5.0 min.", "r²SCAN single point with band energies (13 atoms, 600 k-points, bands at 228 k-points, spin-polarised): 57 s on 16 vCPUs (AMD EPYC).", "Together these used 5.1 vCPU-hours."]}}